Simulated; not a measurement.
{"step": "AlH3I* → AlH3* + I*", "face": "γ-TiAl(110)", "about": "Part of a network of reactions for the thermal atomic layer deposition of TiAl on itself. The slab was cut from the crystal at rev-vdW-DF2's lattice (a = 2.808, c = 4.064 Å), and is 8.4 Å thick, with its lowest 57% of atoms held and Al outermost. Its indices are those of the usual four-atom cell, whose a is √2 times that one. In rev-vdW-DF2 it had the lowest surface energy, by only 1 to 3%, of 8 endings of 5 low-index faces that aren't polar, each in its smallest cell, at chemical potentials midway between those of the film's equilibria with its two neighbouring solids. In rev-vdW-DF2's tests of this slab with Cl, CO and an adatom, a finer k-mesh than the energies' moved an energy of adsorption by up to 0.02 eV (1.3%), a wider cell (where the site was the same) by 0.02 eV (1.4%), and more held layers by 0.09 eV (6.0%), where the percentages are of those energies' mean size. The film is taken to be this form of the crystal, though it may grow in another, or be amorphous. The clean slab has no moment in rev-vdW-DF2, but r²SCAN+rVV10 has a magnetic state that is 5 meV an atom lower, which isn't used.", "method": "Plane-wave PAW DFT in our DFT code. rev-vdW-DF2 made the structures and vibrations, from starts that learned potentials proposed, and r²SCAN+rVV10, optB88-vdW and RPBE are single points on those structures. optB88-vdW is close kin to rev-vdW-DF2, so their agreement shows little, and RPBE has no dispersion, so it binds large fragments too weakly. A star marks what is adsorbed. Each fragment is alone in its cell on a clean face, where a film that grows is crowded and rough. Energies are electronic, with no zero-point energy unless they say so. The slab is Al48Ti36, with its lowest 48 atoms held, in a cell of 1.37 nm² by 25 Å, with a dipole correction. Its k-mesh is 2×2 shifted for structures and 3×3 for energies, which are extrapolated from a Gaussian smearing of 0.2 eV. Each energy had a search for lower electronic states. rev-vdW-DF2's also tested for a magnet, and the other methods have spin only where it found one. Wavenumbers are with the slab held still, so by the reduced mass the stretch of a bond to one of its atoms is too low, by up to about half where that atom is much the lighter. Reactants and products are each at their lowest found, and apart, from runs that aren't among those timed here. Atoms count as bonded within 1.22 times the sum of their covalent radii plus 0.1 Å, and hollows of different stacking aren't told apart.", "search": "The learned potential PET-MAD began 18 scans and 40 guesses with the bonds half made, and refined the lowest, which it also tried at 24 other places. Another learned potential climbed from 32 copies of the lowest tops. A second search began from a low pose of AlH3I* that DFT had relaxed, and DFT also tried pulling that apart. DFT tried 3 of the lowest paths, and a lower one may exist. Moves between sites and conformers are taken to be faster than the step. One calculator jumped between all these structures, which is the likely cause of any warning on its trajectory's energy.", "known_errors": ["Against 15 barriers of small molecules on Ru, Rh, Ir and NiAl, derived from measurements (three are those of functionals that match molecular beams, one of them RPBE), the mean absolute error was 0.41 eV (46% of the mean size) in rev-vdW-DF2, 0.50 (55%) in r²SCAN+rVV10, 0.35 (39%) in optB88-vdW and 0.16 (18%) in RPBE. On average rev-vdW-DF2 put the 7 from the gas 0.56 eV (77%) too low, the 5 splittings on the surface 0.29 eV (31%) too low and the 3 recombinations 0.28 eV (22%) too high. In rev-vdW-DF2, 29 differences between them of over 0.2 eV (0.87 on average) were 58% off, and 86% had the right sign. So rev-vdW-DF2 missed our pass mark (0.2 eV and 25%, with differences under 50% off and 85% right in sign). RPBE met it. Trends between faces are barely tested. No measured case had a halogen, a precursor or a large ligand, or was on Mo or a silicide.", "In all 26 whole reactions that were checked against tabulated enthalpies (of metal halides, carbonyls and RuO₄), all four methods put the way from the gaseous precursor to the film too far uphill, by a mean 1.6 to 1.9 eV a molecule (47% to 57% of the mean size). Their spread doesn't show this error, and how it's shared among the steps is unknown.", "A random 162 steps were searched again on PET-MAD alone, about three times as hard and from another seed. In rev-vdW-DF2 its top was over 0.1 eV lower (about 14% of a typical barrier) in 24, and that much higher in 11. Only 10 of the lower ones were converged saddles that lead to the products, and those were at most 0.5 eV lower.", "As a test of the program alone, VASP made r²SCAN+rVV10 single points on the same structures for 1099 steps of smaller fragments without spin. Its barriers differed from our DFT code's by a mean 0.004 eV (0.6% of their mean size), and by at most 0.03."], "outcome": "The top is a saddle that was converged on DFT's forces, with a negative curvature along its mode. DFT relaxations from its two sides gave the structures before and after it. Those could stop at 0.05 eV/Å, so either may be a shelf and no true minimum.", "top_above_the_reactants_eV": {"rev-vdW-DF2": 0.52, "r²SCAN+rVV10": 0.62, "optB88-vdW": 0.53, "RPBE": 0.6, "range": "0.10 eV, 18% of their mean size (0.10 eV without RPBE)"}, "reaction_energy_eV": {"rev-vdW-DF2": 0.48, "r²SCAN+rVV10": 0.56, "optB88-vdW": 0.5, "RPBE": 0.52, "range": "0.08 eV, 16% of their mean size (0.08 eV without RPBE)", "signs": "agree"}, "rates": {"about": "By transition-state theory, at kT/h over the highest in free energy of the top and the two sides, with no tunnelling, diffusion or count of equivalent paths. Where two fragments meet, a constant is per site, and is to be multiplied by both coverages. The adsorbate's atoms vibrate harmonically on a rigid slab, with imaginary modes and those under 50 cm⁻¹ raised to that, which understates the entropy of what is loosely bound.", "°C": [200, 300, 400], "forward": {"rev-vdW-DF2_zero_point_change_to_the_top_eV": -0.03, "rev-vdW-DF2_prefactor_over_the_top_at_300_°C_per_s": "4.2e+12", "log10_rate_constant_per_s": {"rev-vdW-DF2": [7.4, 8.3, 9.0], "r²SCAN+rVV10": [6.2, 7.4, 8.2], "optB88-vdW": [7.2, 8.2, 8.9], "RPBE": [6.5, 7.7, 8.4], "range": [1.2, 0.9, 0.8], "range_without_RPBE": [1.2, 0.9, 0.8]}}, "backward": {"rev-vdW-DF2_zero_point_change_to_the_top_eV": 0.01, "rev-vdW-DF2_prefactor_over_the_top_at_300_°C_per_s": "1.8e+12", "log10_rate_constant_per_s": {"rev-vdW-DF2": [11.7, 11.8, 11.8], "r²SCAN+rVV10": [11.4, 11.5, 11.6], "optB88-vdW": [11.7, 11.8, 11.9], "RPBE": [11.3, 11.4, 11.6], "range": [0.4, 0.4, 0.3], "range_without_RPBE": [0.3, 0.3, 0.3]}}}, "in_rev-vdW-DF2": {"apart": {"AlH3I*": "Al to 4 Al and 1 Ti; H to 1 Al (×2); H to 2 Ti", "AlH3*": "Al to 2 Al and 2 Ti; H to 1 Al; H to 1 Al and 1 Ti", "I*": "I to 2 Al"}, "along_the_path": {"before": {"eV_against_the_top_on_the_structures_mesh": -0.51, "parting_Al1–I5_Å": 2.54, "bonded": "Al to 4 Al and 1 Ti; H to 1 Al (×2); H to 2 Ti"}, "top": {"eV_against_the_top_on_the_structures_mesh": 0.0, "parting_Al1–I5_Å": 3.05, "bonded": "Al to 4 Al and 1 Ti; H to 1 Al; H to 1 Al and 2 Ti; I to 1 Al"}, "after": {"eV_against_the_top_on_the_structures_mesh": -0.19, "parting_Al1–I5_Å": 3.8, "bonded": "Al to 4 Al and 1 Ti; H to 1 Al; H to 1 Al and 2 Ti; I to 2 Al"}}, "at_the_top": {"bonds_to_the_slab_Å": {"Al1–Ti(s)": [2.69], "Al1–Al(s)": [2.85, 2.92, 2.94, 2.97], "H3–Al(s)": [1.69], "H4–Ti(s)": [1.87, 1.89], "H4–Al(s)": [1.89], "I5–Al(s)": [2.78]}, "own_bonds_Å": {"Al1–H2": 1.6, "Al1–H3": 1.97, "Al1–I5": 3.05}, "bader_charge_e": -1.79, "bader_charges_e": {"Al1": 1.2, "H2": -0.68, "H3": -0.8, "H4": -0.83, "I5": -0.68}, "work_function_eV": {"clean": 4.29, "with_it": 4.62}, "d_band_centre_of_the_bonded_atoms_when_clean_eV": 1.13, "largest_move_of_a_slab_atom_Å": 0.45, "wavenumbers_cm-1": "44i 28 87 126 171 226 286 485 555 690 799 1217 1266 1477 1806", "structure_Å": "Al1 0.00 0.00 1.42; H2 0.66 0.82 2.63; H3 -1.66 0.98 1.84; H4 -0.44 1.28 -0.09; I5 1.53 -2.35 2.63; Ti(s) 0.03 -0.10 -1.26; Al(s) 2.18 -1.49 0.07; Al(s) -2.02 -1.55 -0.01; Al(s) 2.23 1.28 -0.01; Al(s) -2.29 1.28 0.30; Ti(s) 0.01 2.66 -1.31"}}, "doubts": ["Some of these results are doubtful; see the notes after them."], "notes_on_the_results": {"doubts": ["AlH3I* is 0.12 eV higher in rev-vdW-DF2 in the lowest pose found with no bond past the usual limit."]}, "run_times": ["a search for a fragment's poses with the learned potential PET-MAD (89 atoms): 220 s on 16 vCPUs (AMD EPYC).", "a search for a step's saddles with the learned potential PET-MAD, 2 runs (89 atoms): 1,028 to 1,612 s each on 16 vCPUs (AMD EPYC).", "rev-vdW-DF2 search for a saddle and its ends in our DFT code, with the learned potential PET-MAD choosing the steps, 3 runs (89 atoms): 382 to 738 s each on 16 vCPUs (AMD EPYC, Intel Xeon).", "rev-vdW-DF2 relaxation of a slab in our DFT code (84 atoms): 24 s on 16 vCPUs (AMD EPYC).", "rev-vdW-DF2 single point on a slab in our DFT code, with a search for lower electronic states, 3 runs (84 to 89 atoms): 22 to 419 s each on 16 vCPUs (AMD EPYC, Intel Xeon).", "r²SCAN+rVV10 single point on a slab in our DFT code, with a search for lower electronic states, 2 runs (84 to 89 atoms): 85 to 164 s each on 16 vCPUs (AMD EPYC).", "optB88-vdW single point on a slab in our DFT code, with a search for lower electronic states, 2 runs (84 to 89 atoms): 35 to 52 s each on 16 vCPUs (AMD EPYC).", "RPBE single point on a slab in our DFT code, with a search for lower electronic states, 2 runs (84 to 89 atoms): 26 to 78 s each on 16 vCPUs (AMD EPYC, Intel Xeon).", "searches for saddles and their ends with a learned potential, and not DFT (89 atoms): 23 s on one shared H100.", "rev-vdW-DF2 force constants of an adsorbate by finite differences in our DFT code (89 atoms): 450 s on 16 vCPUs (AMD EPYC)."]}